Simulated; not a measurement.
{"material": "amorphous La₀.₉Ti₀.₁O₁.₅₅ on 4H-SiC", "family": "amorphous insulators on GaN and silicon carbide", "design": {"channel": "4H-SiC", "host": "La", "guest": "Ti", "share": 0.1, "nitrogen": 0}, "what": "one cell of amorphous La₀.₉Ti₀.₁O₁.₅₅", "formula": "La32Ti4O56", "method": "Quenched from the melt with the learned potential PET-MAD, which also gave the vibrations, and relaxed with its cell in r²SCAN (our DFT code). The gap with vibrations is from one snapshot, so its difference from the gap at rest is noisy. A gap is at Γ. It passes over one filled level for every 20 anions, and up to as many empty ones that are spread over fewer than ten atoms. The optical permittivity is from r²SCAN in VASP.", "check_against_measurements": {"summary": "Barriers for holes were compared with 18 photoemission values from three groups, mostly of simple oxides on GaN. A change of insulator within one group's values was 0.63 eV off, against 1.03 eV for predicting no change, but among the metal oxides alone it was hardly better than predicting no change. Barriers for electrons failed the same check (1.6 eV off, no better than no change), and oxynitrides, the interface's own dipole and the other properties are unchecked.", "properties": {"barrier for holes": {"bar": "missed, with an error in a change of 0.63 eV, where 0.5 was allowed and predicting no change gives 1.03", "least_change_taken_as_resolved": "0.65 eV"}}, "failed": {"barrier for electrons": "an error in a change of 1.63 eV, against a bar of 0.50 and 1.60 for predicting no change"}}, "known_limit": "Against 12 measured cases on GaN and SiC, ten of this method's conduction edges were within about 0.8 eV, as often high as low. MgO's was about 3 eV too low, and that of an oxide of Al and Ti 1.5 eV too high. So a change in the barrier for electrons between insulators was no better than predicting none.", "caveats": ["By our own rule, a cell is partly crystallised if its cations' strongest Bragg peak is over half a perfect crystal's. Glassy ones have 0.15 to 0.4 of it, and some lie between.", "The hybrid's gaps of these glasses can miss those of real films by about 2 eV either way. Silica's is 9.9 eV against a measured 8.9 (Afanas'ev and Stesmans, 2000), and MgO's barriers on GaN are 2.3 eV for holes and 0.1 for electrons, against a measured 1.2 and 2.8 (Supardan and colleagues, 2019)."], "quench_ps": 13.8, "partly_crystallised": true, "density_g_cm3": 6.123, "optical_permittivity_zz": 4.343, "gap_ev": {"r2scan": 3.768, "hse06": 4.782, "dielectric_dependent_pbe0": 5.353, "dielectric_dependent_pbe0_with_vibrations": 4.717}, "cations": {"La": {"anions_around": 6.75, "median_bond_angstrom": 2.485}, "Ti": {"anions_around": 5.25, "median_bond_angstrom": 1.921}}, "largest_force_left_ev_angstrom": 0.061, "structure_from_learned_potential": {"lattice_angstrom": [[11.393, 0.0, 0.0], [0.0, 11.393, 0.0], [0.0, 0.0, 11.393]], "sites_fractional": [["O", 0.8306, 0.6635, 0.5716], ["La", 0.1018, 0.3427, 0.47], ["O", 0.0122, 0.5283, 0.4032], ["O", 0.698, 0.966, 0.2365], ["La", 0.3419, 0.8184, 0.3483], ["Ti", 0.8249, 0.1814, 0.9103], ["O", 0.6849, 0.1579, 0.9994], ["O", 0.9089, 0.83, 0.8504], ["La", 0.0885, 0.9452, 0.132], ["Ti", 0.3234, 0.8129, 0.0117], ["La", 0.5902, 0.6622, 0.5538], ["La", 0.6047, 0.9864, 0.4417], ["O", 0.6384, 0.5416, 0.7324], ["O", 0.4308, 0.1545, 0.0789], ["La", 0.8286, 0.497, 0.0571], ["La", 0.295, 0.1328, 0.9358], ["O", 0.2089, 0.3312, 0.951], ["La", 0.2974, 0.8332, 0.7165], ["O", 0.8009, 0.9275, 0.467], ["O", 0.6052, 0.1319, 0.5994], ["O", 0.7787, 0.0443, 0.7915], ["O", 0.3656, 0.311, 0.397], ["La", 0.0746, 0.9785, 0.4451], ["O", 0.9095, 0.5421, 0.8734], ["O", 0.4412, 0.4461, 0.2046], ["La", 0.3353, 0.1693, 0.6024], ["La", 0.5609, 0.3411, 0.7946], ["O", 0.6782, 0.8658, 0.9631], ["O", 0.1967, 0.4142, 0.2556], ["Ti", 0.8369, 0.8909, 0.9763], ["O", 0.2759, 0.6812, 0.8824], ["La", 0.5727, 0.6094, 0.2224], ["La", 0.3029, 0.5201, 0.0356], ["O", 0.7374, 0.3619, 0.202], ["La", 0.0738, 0.3022, 0.1251], ["O", 0.2008, 0.3139, 0.6657], ["O", 0.4359, 0.8721, 0.8902], ["La", 0.54, 0.6615, 0.8813], ["O", 0.2283, 0.81, 0.5147], ["O", 0.4273, 0.476, 0.8792], ["O", 0.0932, 0.7995, 0.7156], ["O", 0.0275, 0.7775, 0.358], ["La", 0.0496, 0.9995, 0.8005], ["La", 0.3247, 0.1318, 0.2803], ["O", 0.4052, 0.0171, 0.4374], ["O", 0.1057, 0.5485, 0.7191], ["O", 0.0658, 0.5185, 0.063], ["O", 0.3118, 0.6211, 0.2829], ["O", 0.5661, 0.1737, 0.2807], ["La", 0.8298, 0.1748, 0.6222], ["O", 0.3802, 0.9047, 0.1344], ["La", 0.3132, 0.498, 0.6884], ["La", 0.5656, 0.3054, 0.1155], ["O", 0.9336, 0.3552, 0.5959], ["O", 0.9661, 0.2995, 0.2982], ["O", 0.9655, 0.0159, 0.6185], ["O", 0.203, 0.9241, 0.9442], ["O", 0.9, 0.2927, 0.0061], ["O", 0.1889, 0.7457, 0.0936], ["La", 0.566, 0.3031, 0.4513], ["La", 0.5837, 0.0085, 0.7812], ["O", 0.9702, 0.1844, 0.8052], ["O", 0.79, 0.6109, 0.2357], ["La", 0.8318, 0.5033, 0.7], ["La", 0.0807, 0.668, 0.5419], ["La", 0.8098, 0.1581, 0.2528], ["La", 0.0651, 0.6843, 0.8909], ["O", 0.5521, 0.7712, 0.3738], ["La", 0.8285, 0.8547, 0.6498], ["O", 0.4272, 0.6723, 0.6713], ["O", 0.1788, 0.1322, 0.1161], ["O", 0.7646, 0.2417, 0.434], ["La", 0.5637, 0.9887, 0.0943], ["O", 0.6155, 0.5043, 0.4151], ["O", 0.2526, 0.5082, 0.4832], ["La", 0.8342, 0.8197, 0.2956], ["O", 0.4521, 0.1669, 0.807], ["O", 0.62, 0.862, 0.6384], ["O", 0.7639, 0.2945, 0.7967], ["O", 0.9101, 0.0364, 0.9944], ["O", 0.2083, 0.9594, 0.2928], ["La", 0.0968, 0.6215, 0.2372], ["O", 0.9537, 0.0113, 0.2757], ["O", 0.2432, 0.0382, 0.7254], ["La", 0.8276, 0.449, 0.3738], ["O", 0.1807, 0.1547, 0.4501], ["O", 0.912, 0.8063, 0.0896], ["Ti", 0.322, 0.4616, 0.3366], ["O", 0.4366, 0.6831, 0.0589], ["O", 0.4583, 0.3569, 0.6279], ["La", 0.061, 0.3614, 0.8116], ["O", 0.6349, 0.5294, 0.0265]]}, "structure_after_r2scan": {"lattice_angstrom": [[11.884, 0.157, -0.131], [0.157, 11.298, -0.773], [-0.131, -0.773, 11.23]], "sites_fractional": [["O", 0.7963, 0.6355, 0.5529], ["La", 0.0958, 0.3438, 0.466], ["O", 0.0198, 0.5305, 0.4054], ["O", 0.6437, 0.8646, 0.25], ["La", 0.3256, 0.789, 0.3059], ["Ti", 0.8156, 0.2115, 0.9107], ["O", 0.6573, 0.2013, 0.9439], ["O", 0.9052, 0.834, 0.8293], ["La", 0.0851, 0.9429, 0.1302], ["Ti", 0.314, 0.8135, 0.0114], ["La", 0.5789, 0.6452, 0.5605], ["La", 0.5865, 0.9433, 0.455], ["O", 0.6324, 0.5285, 0.7365], ["O", 0.4279, 0.1446, 0.0857], ["La", 0.8245, 0.5102, 0.037], ["La", 0.2979, 0.1357, 0.9338], ["O", 0.2183, 0.333, 0.9569], ["La", 0.2963, 0.8435, 0.7277], ["O", 0.7793, 0.952, 0.4701], ["O", 0.634, 0.1477, 0.6228], ["O", 0.8072, 0.0692, 0.7968], ["O", 0.4228, 0.312, 0.3232], ["La", 0.1007, 0.9732, 0.4717], ["O", 0.9269, 0.5488, 0.8531], ["O", 0.4268, 0.4821, 0.191], ["La", 0.333, 0.1626, 0.6112], ["La", 0.5705, 0.326, 0.7915], ["O", 0.6859, 0.9041, 0.9627], ["O", 0.2082, 0.3481, 0.2631], ["Ti", 0.8407, 0.8862, 0.9723], ["O", 0.2834, 0.67, 0.8863], ["La", 0.5827, 0.6299, 0.209], ["La", 0.2986, 0.5269, 0.0414], ["O", 0.6907, 0.4462, 0.1852], ["La", 0.0611, 0.2964, 0.1036], ["O", 0.2101, 0.3181, 0.6683], ["O", 0.428, 0.8704, 0.9102], ["La", 0.5293, 0.6632, 0.8862], ["O", 0.2496, 0.8254, 0.5056], ["O", 0.4436, 0.4686, 0.8918], ["O", 0.0996, 0.8003, 0.7041], ["O", 0.9926, 0.7903, 0.4274], ["La", 0.0326, 0.0113, 0.814], ["La", 0.3055, 0.1323, 0.2724], ["O", 0.4394, 0.0787, 0.4272], ["O", 0.1258, 0.5521, 0.7035], ["O", 0.0412, 0.4997, 0.0677], ["O", 0.2444, 0.5982, 0.2875], ["O", 0.6313, 0.1489, 0.2314], ["La", 0.828, 0.1603, 0.6], ["O", 0.3601, 0.9213, 0.1458], ["La", 0.3248, 0.4917, 0.6978], ["La", 0.5509, 0.303, 0.1371], ["O", 0.9522, 0.3367, 0.6173], ["O", 0.9623, 0.3036, 0.2938], ["O", 0.9681, 0.0148, 0.6236], ["O", 0.1938, 0.9009, 0.9348], ["O", 0.8541, 0.2881, 0.0633], ["O", 0.1897, 0.7444, 0.1022], ["La", 0.5727, 0.2742, 0.4524], ["La", 0.6144, 0.0192, 0.7964], ["O", 0.9894, 0.2112, 0.8823], ["O", 0.8477, 0.6224, 0.237], ["La", 0.8201, 0.4952, 0.6909], ["La", 0.1315, 0.6582, 0.5285], ["La", 0.8321, 0.1627, 0.2402], ["La", 0.0714, 0.6938, 0.8676], ["O", 0.5081, 0.7456, 0.3967], ["La", 0.8506, 0.8328, 0.6096], ["O", 0.4195, 0.6736, 0.6805], ["O", 0.168, 0.1207, 0.1004], ["O", 0.7703, 0.26, 0.4321], ["La", 0.5486, 0.9727, 0.112], ["O", 0.6249, 0.4755, 0.4353], ["O", 0.2764, 0.4805, 0.4806], ["La", 0.8385, 0.8385, 0.2878], ["O", 0.4483, 0.1418, 0.7955], ["O", 0.6382, 0.8558, 0.6378], ["O", 0.7848, 0.3277, 0.8146], ["O", 0.9078, 0.0261, 0.0221], ["O", 0.1964, 0.9447, 0.2974], ["La", 0.0527, 0.6321, 0.2343], ["O", 0.9524, 0.0048, 0.2886], ["O", 0.22, 0.0433, 0.7306], ["La", 0.8159, 0.4713, 0.3671], ["O", 0.192, 0.1612, 0.4482], ["O", 0.9187, 0.7958, 0.0736], ["Ti", 0.3199, 0.4436, 0.3217], ["O", 0.4294, 0.6991, 0.0813], ["O", 0.4525, 0.3336, 0.6251], ["La", 0.0687, 0.3678, 0.8001], ["O", 0.6665, 0.6264, 0.0233]]}, "run_times": ["r²SCAN and HSE06 on the channel's crystal in our DFT code (8 atoms): 8 s on 16 vCPUs (Intel Xeon).", "melt, quench and vibrations of the glass with PET-MAD, 6 runs (92 atoms): 1,781 to 1,910 s each on 4 vCPUs (AMD EPYC).", "r²SCAN relaxation of the glass in our DFT code, 6 runs (92 atoms): 167 to 620 s each on 16 vCPUs (AMD EPYC).", "levels of the glass in our DFT code, once with HSE06 and twice with dielectric-dependent PBE0, 6 runs (92 atoms): 241 to 458 s each on 16 vCPUs (AMD EPYC, Intel Xeon).", "melt and quench of the insulator on the channel with PET-MAD, 10 runs (264 atoms): 790 to 2,253 s each on 16 vCPUs (AMD EPYC, Intel Xeon).", "r²SCAN relaxation of the stack in our DFT code, 10 runs (360 atoms): 262 to 537 s each on 16 vCPUs (Intel Xeon)."]}